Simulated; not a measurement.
{"formula": "C12H10Cl3NO3S", "space_group": "P2_1/m", "property": "relaxed structure and formation energy", "method": {"name": "r²SCAN+rVV10", "program": "dft", "known_error": "On molecular and organic crystals with hydrogen in our tests, none with a Hubbard U, it put 14 formation energies 0.1 eV per atom below their measured enthalpies, and made volumes 5% too small, on average. Its competing phases and elements may have used any of our builds. Put on one zero, their energies agreed within 0.13 meV per atom in nine of ten, but about one magnetic run in fifty ended in another state."}, "notes": ["The hull is built from a list of measured and predicted phases of these elements, in the same method. Most of those were relaxed by a learned potential and then loosely by DFT, which in a few left the potential's cell as it was.", "The formation energy leaves out zero-point energy, which matters with so much hydrogen, and in our tests those of compounds rich in N–H bonds lay 0.06 to 0.19 eV per atom below their measured enthalpies.", "The cohesive energy is relative to free atoms, and not to free molecules.", "An organic compound can lie far above the hull and still keep, since its bonds change only over high barriers.", "The groups are judged by their atoms' distances, and leave out bonds to metals.", "A label such as C1 counts that element's sites, in the structure's order.", "The formation energy is relative to graphite, H₂ molecules, O₂ molecules, N₂ molecules, orthorhombic S₈ and Cl₂ molecules.", "Our list of phases has no other structure of this formula, so none was compared.", "In a crystal of molecules, the gap in r²SCAN+rVV10 was typically 35 to 45% narrower than by G₀W₀ in our tests."], "structure": {"cell": {"a": 9.762, "b": 6.541, "c": 10.756, "beta": 95.49}, "sites": [["C", "2e", -0.0054, 0.25, 0.03], ["C", "2e", 0.0564, 0.25, 0.9189], ["C", "2e", 0.2897, 0.25, 0.3848], ["C", "2e", 0.3476, 0.25, 0.2715], ["C", "2e", 0.3699, 0.25, 0.4983], ["C", "2e", 0.4897, 0.25, 0.2723], ["C", "2e", 0.5121, 0.25, 0.4981], ["C", "2e", 0.5712, 0.25, 0.3858], ["C", "2e", 0.7727, 0.25, 0.9151], ["C", "2e", 0.8322, 0.25, 0.8031], ["C", "2e", 0.8525, 0.25, 0.0291], ["C", "2e", 0.9747, 0.25, 0.8054], ["H", "2e", 0.0577, 0.25, 0.1184], ["H", "2e", 0.2833, 0.25, 0.1838], ["H", "2e", 0.3233, 0.25, 0.5855], ["H", "2e", 0.5363, 0.25, 0.1848], ["H", "2e", 0.5764, 0.25, 0.5859], ["H", "2e", 0.7702, 0.25, 0.7142], ["H", "2e", 0.8056, 0.25, 0.1162], ["H", "2e", 0.9605, 0.25, 0.6138], ["H", "4f", 0.0992, 0.1215, 0.6805], ["O", "2e", 0.8094, 0.25, 0.5138], ["O", "4f", 0.2155, 0.5656, 0.6851], ["N", "2e", 0.0364, 0.25, 0.6881], ["S", "2e", 0.752, 0.25, 0.3834], ["Cl", "2e", 0.1112, 0.25, 0.3832], ["Cl", "2e", 0.2335, 0.25, 0.9223], ["Cl", "2e", 0.5948, 0.25, 0.9115]], "relaxed_in": "r²SCAN+rVV10", "before_relaxation": {"source": "a measured one from the Crystallography Open Database", "space_group": "P2_1/m", "cell": {"a": 9.792, "b": 6.802, "c": 10.879, "beta": 94.26}, "sites": [["C", "2e", 0, 0.25, 0.0233], ["C", "2e", 0.0594, 0.25, 0.9125], ["C", "2e", 0.3048, 0.25, 0.3749], ["C", "2e", 0.3689, 0.25, 0.2687], ["C", "2e", 0.3769, 0.25, 0.487], ["C", "2e", 0.5099, 0.25, 0.2743], ["C", "2e", 0.5189, 0.25, 0.4918], ["C", "2e", 0.5848, 0.25, 0.3854], ["C", "2e", 0.7805, 0.25, 0.9178], ["C", "2e", 0.8367, 0.25, 0.8059], ["C", "2e", 0.8608, 0.25, 0.0266], ["C", "2e", 0.9768, 0.25, 0.8037], ["H", "2e", 0.0552, 0.25, 0.0967], ["H", "2e", 0.3182, 0.25, 0.1929], ["H", "2e", 0.3316, 0.25, 0.5592], ["H", "2e", 0.5546, 0.25, 0.2018], ["H", "2e", 0.5693, 0.25, 0.5677], ["H", "2e", 0.781, 0.25, 0.7328], ["H", "2e", 0.821, 0.25, 0.1016], ["H", "2e", 0.973, 0.25, 0.624], ["H", "4f", 0.0933, 0.148, 0.6828], ["O", "2e", 0.8146, 0.25, 0.5156], ["O", "4f", 0.1991, 0.5759, 0.6772], ["N", "2e", 0.0373, 0.25, 0.6857], ["S", "2e", 0.7653, 0.25, 0.3885], ["Cl", "2e", 0.1263, 0.25, 0.3679], ["Cl", "2e", 0.2354, 0.25, 0.9105], ["Cl", "2e", 0.6041, 0.25, 0.9207]]}}, "values": {"formation_energy_eV_per_atom": -0.279, "energy_above_hull_meV_per_atom": 254, "cohesive_energy_eV_per_atom": 4.82, "band_gap_eV": 4.03, "gap_is_direct": true, "least_direct_gap_eV": 4.03, "density_g_per_cm3": 1.72, "volume_Å3_per_atom": 11.39, "magnetic_order": "none", "covalent_groups_of_non_metals_per_formula_unit": {"C6H6Cl2N": 1, "C6H4ClO3S": 1}, "dimensions_of_bonding": 0, "is_polar": false, "nearest_neighbours_Å": {"H–N": 1.04, "C–H": 1.08, "C–C": 1.39, "O–S": 1.46, "C–Cl": 1.73}, "neighbours": {"C1, C4, C5, C6, C7, C10 and C11": "1 H at 1.08 Å and 2 C at 1.39 Å (C–C–C 119 to 121°)", "C2, C3 and C9": "2 C at 1.39 Å (120 to 122° apart) and 1 Cl at 1.73 to 1.74 Å", "C8": "2 C at 1.39 Å (121° apart) and 1 S at 1.77 Å", "C12": "2 C at 1.39 Å and 1 N at 1.45 Å", "H1, H2, H3, H4, H5, H6 and H7": "1 C at 1.08 Å", "H8 and H9": "1 N at 1.04 to 1.05 Å, facing 1 O at 1.67 to 1.74 Å (N–H···O 168 to 171°)", "O1 and O2": "1 S at 1.46 Å", "N": "3 H (1 at 1.04 and 2 at 1.05 Å) and 1 C at 1.45 Å", "S": "3 O at 1.46 Å and 1 C at 1.77 Å", "Cl1, Cl2 and Cl3": "1 C at 1.73 to 1.74 Å"}, "lowest_mixture_of_other_formulas": [{"formula": "C", "share_of_atoms": 0.383}, {"formula": "(H3O)Cl", "space_group": "R3m", "share_of_atoms": 0.333, "formation_energy_eV_per_atom": -0.969, "structure_is_from": "the Materials Project"}, {"formula": "NH4Cl", "space_group": "P-43m", "share_of_atoms": 0.2, "formation_energy_eV_per_atom": -0.706, "structure_is_from": "the Materials Project"}, {"formula": "CO2", "space_group": "Pa-3", "share_of_atoms": 0.05, "formation_energy_eV_per_atom": -1.384, "structure_is_from": "the Materials Project"}, {"formula": "S", "share_of_atoms": 0.033}], "energy_above_that_mixture_meV_per_atom": 254}, "measured": ["Measured at an unlisted temperature: a = 9.792 Å, b = 6.802 Å, c = 10.879 Å and β = 94.26° (Shakuntala et al., Acta Crystallographica E, 2011; COD 2229599). The relaxed volume is 5.4% smaller. In the measured cell, the relaxed fractional coordinates put every atom but H within 0.24 Å of its measured place, and every H within 0.35 Å. A measured place of H is often rough, above all where it was found with X-rays, which hardly see H and put it too near the atom that it is bonded to. One C atom's 2 nearest C in the measured crystal lie at a mean of 1.36 Å, and in the relaxed one the same atoms lie at a mean of 1.39 Å. Either the calculation or the measurement may be at fault, since published coordinates are often much less sure than the cell."], "notes_on_the_results": {"notes": ["DFT reaches this structure both by itself and after a learned potential has taken the relaxation's first steps. No distortion of lower symmetry was looked for, except any that an order of spins or orbitals brings, so the crystal may be unstable against one.", "Its volume ends 5% smaller than in the measured structure from which it began. The calculation leaves out thermal and zero-point expansion.", "The strongest bonds, judged by their lengths, form separate C₆H₆NCl₂ and C₆H₄O₃SCl groups, and the shortest contact between those is H–O at 1.67 Å. Between atoms other than H it is O–N at 2.71 Å.", "No moments survive from a start with parallel spins.", "The band gap is direct, at the zone-boundary point k = (0, 0, 0.5). The conduction bands are as low at Γ, to within 0.01 eV. Here k is in the reciprocal axes of the conventional cell."]}, "run_times": {"relaxation_and_ground_state": ["The learned potential PET-MAD, first guess at the structure, which DFT may not use (60 atoms): 40 s on 4 vCPUs (AMD EPYC).", "r²SCAN+rVV10 single point, 2 runs (60 atoms, 18 k-points, spin-polarised): 13 to 15 s each on 16 vCPUs (AMD EPYC).", "r²SCAN+rVV10 relaxation, 4 runs (60 atoms): from 13 s (12 k-points, 5 steps) to 38 s (18 k-points, 11 steps) on 16 vCPUs (AMD EPYC), summing to 86 s.", "r²SCAN+rVV10 single point with band energies, 2 runs (60 atoms, 18 k-points): 12 s (bands at 13 k-points) and 23 s (bands at 45 k-points) on 16 vCPUs (AMD EPYC).", "Together these used 42 vCPU-minutes."]}}